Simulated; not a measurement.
{"step": "AlH2F* → AlHF* + H*", "face": "CoAl(110)", "about": "Part of a network of reactions for the thermal atomic layer deposition of CoAl on itself. The slab was cut from the crystal at rev-vdW-DF2's lattice (a = 2.839 Å), and is 6.2 Å thick, with its lowest 50% of atoms held and Al and Co outermost. It's the face that NiAl and RhAl have lowest in rev-vdW-DF2, and its surface energy is 5% above that of CoAl's own lowest, (210), at the middle of the film's range of chemical potentials. In rev-vdW-DF2's tests of this slab with Cl, CO and an adatom, a finer k-mesh than the energies' moved an energy of adsorption by up to 0.02 eV (0.8%), a wider cell (where the site was the same) by 0.006 eV (0.3%), and more held layers by 0.04 eV (1.9%), where the percentages are of those energies' mean size. The clean slab has no moment in rev-vdW-DF2, but r²SCAN+rVV10 has a magnetic state that is 41 meV an atom lower, which isn't used.", "method": "Plane-wave PAW DFT in our DFT code. rev-vdW-DF2 made the structures and vibrations, from starts that learned potentials proposed, and r²SCAN+rVV10, optB88-vdW and RPBE are single points on those structures. optB88-vdW is close kin to rev-vdW-DF2, so their agreement shows little, and RPBE has no dispersion, so it binds large fragments too weakly. A star marks what is adsorbed. Each fragment is alone in its cell on a clean face, where a film that grows is crowded and rough. Energies are electronic, with no zero-point energy unless they say so. The slab is Al32Co32, with its lowest 32 atoms held, in a cell of 0.91 nm² by 22.5 Å, with a dipole correction. Its k-mesh is 2×2 shifted for structures and 3×3 shifted for energies, which are extrapolated from a Gaussian smearing of 0.2 eV. Each energy had a search for lower electronic states. rev-vdW-DF2's also tested for a magnet, and the other methods have spin only where it found one. Wavenumbers are with the slab held still, so by the reduced mass the stretch of a bond to one of its atoms is too low, by up to about half where that atom is much the lighter. Reactants and products are each at their lowest found, and apart, from runs that aren't among those timed here. Free molecules and solids were relaxed in rev-vdW-DF2 too, in cells and meshes of their own, and each method has one cutoff for them and the slab. Atoms count as bonded within 1.22 times the sum of their covalent radii plus 0.1 Å, and hollows of different stacking aren't told apart.", "search": "The learned potential PET-MAD began 18 scans and 40 guesses with the bonds half made, and refined the lowest, which it also tried at 24 other places. Another learned potential climbed from 32 copies of the lowest tops. DFT tried 1 of the lowest paths, and a lower one may exist. Moves between sites and conformers are taken to be faster than the step. One calculator jumped between all these structures, which is the likely cause of any warning on its trajectory's energy.", "known_errors": ["Against 15 barriers of small molecules on Ru, Rh, Ir and NiAl, derived from measurements (three are those of functionals that match molecular beams, one of them RPBE), the mean absolute error was 0.41 eV (46% of the mean size) in rev-vdW-DF2, 0.50 (55%) in r²SCAN+rVV10, 0.35 (39%) in optB88-vdW and 0.16 (18%) in RPBE. On average rev-vdW-DF2 put the 7 from the gas 0.56 eV (77%) too low, the 5 splittings on the surface 0.29 eV (31%) too low and the 3 recombinations 0.28 eV (22%) too high. In rev-vdW-DF2, 29 differences between them of over 0.2 eV (0.87 on average) were 58% off, and 86% had the right sign. So rev-vdW-DF2 missed our pass mark (0.2 eV and 25%, with differences under 50% off and 85% right in sign). RPBE met it. Trends between faces are barely tested. No measured case had a halogen, a precursor or a large ligand, or was on Mo or a silicide.", "In all 26 whole reactions that were checked against tabulated enthalpies (of metal halides, carbonyls and RuO₄), all four methods put the way from the gaseous precursor to the film too far uphill, by a mean 1.6 to 1.9 eV a molecule (47% to 57% of the mean size). Their spread doesn't show this error, and how it's shared among the steps is unknown.", "A random 162 steps were searched again on PET-MAD alone, about three times as hard and from another seed. In rev-vdW-DF2 its top was over 0.1 eV lower (about 14% of a typical barrier) in 24, and that much higher in 11. Only 10 of the lower ones were converged saddles that lead to the products, and those were at most 0.5 eV lower.", "As a test of the program alone, VASP made r²SCAN+rVV10 single points on the same structures for 1099 steps of smaller fragments without spin. Its barriers differed from our DFT code's by a mean 0.004 eV (0.6% of their mean size), and by at most 0.03."], "outcome": "The top is a saddle that was converged on DFT's forces, with a negative curvature along its mode. DFT relaxations from its two sides gave the structures before and after it. Those could stop at 0.05 eV/Å, so either may be a shelf and no true minimum.", "top_above_the_reactants_eV": {"rev-vdW-DF2": 0.01, "r²SCAN+rVV10": 0.02, "optB88-vdW": 0.01, "RPBE": 0.01, "range": "0.01 eV, of values near zero (0.01 eV without RPBE)"}, "top_above_the_free_molecule_eV": {"rev-vdW-DF2": -3.44, "r²SCAN+rVV10": -3.99, "optB88-vdW": -3.24, "RPBE": -2.93, "range": "1.06 eV, 31% of their mean size (0.75 eV without RPBE)", "signs": "agree"}, "reaction_energy_eV": {"rev-vdW-DF2": -0.2, "r²SCAN+rVV10": -0.17, "optB88-vdW": -0.19, "RPBE": -0.19, "range": "0.03 eV, 16% of their mean size (0.03 eV without RPBE)", "signs": "agree"}, "rates": {"about": "By transition-state theory, at kT/h over the highest in free energy of the top and the two sides, with no tunnelling, diffusion or count of equivalent paths. Where two fragments meet, a constant is per site, and is to be multiplied by both coverages. The adsorbate's atoms vibrate harmonically on a rigid slab, with imaginary modes and those under 50 cm⁻¹ raised to that, which understates the entropy of what is loosely bound.", "°C": [200, 300, 400], "forward": {"rev-vdW-DF2_zero_point_change_to_the_top_eV": -0.03, "rev-vdW-DF2_prefactor_over_the_top_at_300_°C_per_s": "9.3e+12", "log10_rate_constant_per_s": {"rev-vdW-DF2": [13.0, 13.1, 13.1], "r²SCAN+rVV10": [13.0, 13.1, 13.1], "optB88-vdW": [13.0, 13.1, 13.1], "RPBE": [13.0, 13.1, 13.1], "range": [0.0, 0.0, 0.0], "range_without_RPBE": [0.0, 0.0, 0.0]}}, "backward": {"rev-vdW-DF2_zero_point_change_to_the_top_eV": -0.03, "rev-vdW-DF2_prefactor_over_the_top_at_300_°C_per_s": "1.4e+13", "log10_rate_constant_per_s": {"rev-vdW-DF2": [11.1, 11.5, 11.9], "r²SCAN+rVV10": [11.3, 11.7, 12.0], "optB88-vdW": [11.2, 11.6, 11.9], "RPBE": [11.2, 11.6, 11.9], "range": [0.2, 0.2, 0.1], "range_without_RPBE": [0.2, 0.2, 0.1]}}, "from_the_gas": {"about": "Of an ideal gas that is trapped at every collision, and then either leaves or takes this step, on 15 sites a nm².", "collisions_per_site_and_s_at_10_Pa": [12000.0, 11000.0, 9800.0], "log10_chance_per_collision": {"rev-vdW-DF2": [0.0, 0.0, 0.0], "r²SCAN+rVV10": [0.0, 0.0, 0.0], "optB88-vdW": [0.0, 0.0, 0.0], "RPBE": [0.0, 0.0, 0.0], "range": [0.0, 0.0, 0.0], "range_without_RPBE": [0.0, 0.0, 0.0]}}}, "in_rev-vdW-DF2": {"apart": {"AlH2F*": "Al to 2 Al and 2 Co; H to 1 Co (×2)", "AlHF*": "Al to 2 Al and 2 Co; H to 1 Co", "H*": "H to 2 Co"}, "along_the_path": {"before": {"eV_against_the_top_on_the_structures_mesh": -0.01, "parting_Al1–H4_Å": 2.0, "bonded": "Al to 2 Al and 2 Co; H to 1 Co (×2)"}, "top": {"eV_against_the_top_on_the_structures_mesh": 0.0, "parting_Al1–H4_Å": 2.2, "bonded": "Al to 2 Al and 2 Co; H to 1 Co (×2)"}, "after": {"eV_against_the_top_on_the_structures_mesh": -0.16, "parting_Al1–H4_Å": 2.93, "bonded": "Al to 2 Al and 2 Co; H to 1 Co; H to 2 Co"}}, "at_the_top": {"bonds_to_the_slab_Å": {"Al1–Co(s)": [2.31, 2.33], "Al1–Al(s)": [2.78, 2.79], "H3–Co(s)": [1.53], "H4–Co(s)": [1.53]}, "own_bonds_Å": {"Al1–F2": 1.66, "Al1–H3": 1.99}, "bader_charge_e": 0.37, "bader_charges_e": {"Al1": 1.88, "F2": -0.87, "H3": -0.36, "H4": -0.28}, "work_function_eV": {"clean": 5.0, "with_it": 5.33}, "d_band_centre_of_the_bonded_atoms_when_clean_eV": -0.72, "largest_move_of_a_slab_atom_Å": 0.15, "wavenumbers_cm-1": "303i 69 104 140 201 232 249 256 559 838 1763 1767", "structure_Å": "Al1 0.00 0.00 1.75; F2 0.02 0.05 3.40; H3 -1.15 -1.59 1.40; H4 1.16 1.81 1.27; Al(s) -1.73 1.18 -0.10; Al(s) 1.68 -1.23 -0.10; Co(s) 0.81 1.15 -0.07; Co(s) -0.85 -1.20 -0.05"}}, "notes": ["No barrier was sought between the gas and its adsorbed state."], "run_times": ["a search for a fragment's poses with the learned potential PET-MAD (68 atoms): 211 s on 16 vCPUs (Intel Xeon).", "a search for a step's saddles with the learned potential PET-MAD (68 atoms): 523 s on 16 vCPUs (AMD EPYC).", "rev-vdW-DF2 search for a saddle and its ends in our DFT code, with the learned potential PET-MAD choosing the steps (68 atoms): 219 s on 16 vCPUs (Intel Xeon).", "rev-vdW-DF2 relaxation of a slab in our DFT code (64 atoms): 17 s on 16 vCPUs (AMD EPYC).", "rev-vdW-DF2 single point on a slab in our DFT code, with a search for lower electronic states, 3 runs (64 to 68 atoms): 11 to 353 s each on 16 vCPUs (AMD EPYC).", "r²SCAN+rVV10 single point on a slab in our DFT code, with a search for lower electronic states, 2 runs (64 to 68 atoms): 62 to 461 s each on 16 vCPUs (AMD EPYC, Intel Xeon).", "optB88-vdW single point on a slab in our DFT code, with a search for lower electronic states, 2 runs (64 to 68 atoms): 23 to 33 s each on 16 vCPUs (AMD EPYC).", "RPBE single point on a slab in our DFT code, with a search for lower electronic states, 2 runs (64 to 68 atoms): 15 to 21 s each on 16 vCPUs (AMD EPYC).", "searches for saddles and their ends with a learned potential, and not DFT (68 atoms): 12 s on one shared H100.", "rev-vdW-DF2 force constants of an adsorbate by finite differences in our DFT code (68 atoms): 262 s on 16 vCPUs (AMD EPYC)."]}